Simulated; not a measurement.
{"formula": "ScCrTeO6", "space_group": "P-31c", "property": "lattice thermal conductivity", "of": {"temperature_K": 600}, "method": {"name": "the phonons' Boltzmann equation with three-phonon, four-phonon and isotope scattering but none by spins, and wave-like tunnelling between branches, on forces from r²SCAN+U", "program": "The DFT code, phono3py 4.13 and FourPhonon 1.3, with our own scripts for the force constants", "known_error": "In our test of r²SCAN near 300 K on 44 crystals that are bonded in three dimensions, it lay typically 13% above single crystals' measured values and 50% above polycrystals', and one in ten was off by a factor of 2. None of those was a metal or a magnet, or held hydrogen."}, "notes": ["The crystal is taken as perfectly ordered, and any mixing of its elements on one kind of site, as in a solid solution, would usually lower the conductivity, and greatly if their masses differ widely.", "The conductivity is a mean over directions, for the perfect lattice as it is at 0 K, whether or not that survives to this temperature.", "The force constants were fitted to the forces in 40 randomly displaced supercells, with Born charges found by perturbation theory with PBEsol+U, on the crystal as relaxed in that, with a U of 2.8 eV on Cr.", "The strongest bonds set the cubic forces' share, which says little of a loosely held atom.", "The carriers' medians are weighted by the heat that each mode carries, and that of the free path needn't be the product of the other two. These medians follow whichever modes still carry the heat, so more scattering can raise them.", "Branches are counted from the lowest at each wavevector.", "The phonons' mesh has 405 wavevectors, and a listed mode's share of the heat is that of all its equivalent wavevectors together. The modes nearest Γ also stand for the longer waves that the mesh misses, so their shares, and those of the lowest frequencies, depend on the mesh.", "Tunnelling between branches is in the conductivity, and is left out of the shares of the heat and of the medians.", "The heat capacity and the diffusivity too are the vibrations' alone.", "Wavevectors q are in the reciprocal axes of the conventional cell.", "The values leave out spin–orbit coupling.", "The remaining notes are on the crystal's structure and ground state.", "In our tests on oxides, the gap in r²SCAN with a U missed measured ones by 0.5 eV on average, and was about as often too wide as too narrow.", "r²SCAN+U can choose the wrong magnetic order, or give one to a crystal that really has none."], "structure": {"cell": {"a": 5.056, "c": 9.101}, "sites": [["Sc", "2b", 0, 0, 0], ["Cr", "2c", "1/3", "2/3", 0.25], ["Te", "2d", "2/3", "1/3", 0.25], ["O", "12i", 0.0085, 0.3537, 0.6341]], "relaxed_in": "r²SCAN+U (U = 1 eV on Cr)", "starting_structure": "a calculated one from the Open Quantum Materials Database"}, "values": {"conductivity_W_per_m_K": 6.5, "conductivity_by_axis_W_per_m_K": {"a": 7.2, "b": 7.2, "c": 5.2}, "isotopically_pure_conductivity_W_per_m_K": 6.6, "conductivity_in_100_nm_grains_W_per_m_K": 4.8, "conductivity_by_axis_within_one_100_nm_grain_W_per_m_K": {"a": 5.2, "b": 5.2, "c": 3.8}, "frequency_below_which_heat_is_carried_in_100_nm_grains_cm-1": {"50%": 108, "90%": 284}, "percent_of_heat_by_the_lowest_three_branches_in_100_nm_grains": 58, "lattice_thermal_diffusivity_mm2_per_s": 1.9, "isochoric_heat_capacity_MJ_per_m3_K": 3.37, "heat_carriers": {"median_free_path_nm": 24, "median_speed_km_per_s": 3.7, "median_lifetime_ps": 5.6, "percent_of_heat_capacity_that_carries_half_the_heat": 0.79}, "frequency_below_which_heat_is_carried_cm-1": {"50%": 83, "90%": 238}, "percent_of_heat_by_frequency_cm-1": {"0 to 50": 21, "50 to 100": 39, "100 to 150": 18, "150 to 200": 10, "200 to 250": 2, "250 to 300": 3, "300 to 350": 2, "over 350": 4}, "percent_of_heat_by_branch": {"1": 28, "2": 19, "3": 21, "4": 4, "5": 7, "6": 5, "7 to 54": 16}, "modes_that_carry_the_most_heat": [{"branch": 3, "at": "q = (1/9, 0, 0)", "equivalent_wavevectors": 6, "frequency_cm-1": 68, "speed_km_per_s": 7.8, "lifetime_ps": 14, "percent_of_heat": 8.2}, {"branch": 1, "at": "q = (1/9, 0, 1/5)", "equivalent_wavevectors": 12, "frequency_cm-1": 43, "speed_km_per_s": 3.8, "lifetime_ps": 33, "percent_of_heat": 7.3}, {"branch": 1, "at": "q = (1/9, 0, 0)", "equivalent_wavevectors": 6, "frequency_cm-1": 35, "speed_km_per_s": 4.1, "lifetime_ps": 30, "percent_of_heat": 4.7}, {"branch": 3, "at": "q = (1/9, 0, 1/5)", "equivalent_wavevectors": 12, "frequency_cm-1": 83, "speed_km_per_s": 7.0, "lifetime_ps": 5.7, "percent_of_heat": 4.4}, {"branch": 2, "at": "q = (1/9, 0, 1/5)", "equivalent_wavevectors": 12, "frequency_cm-1": 48, "speed_km_per_s": 4.2, "lifetime_ps": 11, "percent_of_heat": 3.0}, {"branch": 1, "at": "q = (1/9, 0, 2/5)", "equivalent_wavevectors": 12, "frequency_cm-1": 65, "speed_km_per_s": 3.6, "lifetime_ps": 17, "percent_of_heat": 2.8}, {"branch": 3, "at": "q = (0, 0, 1/5)", "equivalent_wavevectors": 2, "frequency_cm-1": 47, "speed_km_per_s": 6.3, "lifetime_ps": 24, "percent_of_heat": 2.8}, {"branch": 2, "at": "q = (2/9, −1/9, 1/5)", "equivalent_wavevectors": 6, "frequency_cm-1": 68, "speed_km_per_s": 3.8, "lifetime_ps": 25, "percent_of_heat": 2.3}], "heat_capacity_weighted_anharmonic_linewidth_percent_of_frequency": 2.0, "cubic_forces_at_classical_thermal_displacements_percent_of_harmonic": 18, "four_phonon_percent_of_heat_carrying_phonons_scattering": 5, "tunnelling_percent_of_conductivity": 7}, "ground_state": {"method": "r²SCAN+U", "program": "dft", "energy_above_hull_meV_per_atom": 21, "magnetic_order": "antiferromagnetic"}, "notes_on_the_results": {"notes": ["The forces are those of the antiferromagnetic state that was calculated, at 0 K. Its spins then have less symmetry than the crystal, so the fit averages the force constants over their domains, and misses the harmonic forces by 0.9%. Heat that the spins carry is left out, and so is their scattering of phonons. That scattering would lower the lattice's part, above all where the spins are disordered. In our test at 300 K, MnF₂, MnO and MnTe, and NiO and Fe₂O₃ with a U, came out at 0.7 to 1.4 times their measured conductivities, but Cr₂O₃ at 3.4 times.", "The conductivity would be 5% higher without four-phonon scattering, and unchanged in the relaxation-time approximation.", "Our own correction for the longest sound waves, which phono3py's mesh samples poorly, gives 14% of the conductivity.", "The grains' walls are taken to scatter every phonon. The conductivity in grains includes 0.44 W/(m K) of tunnelling, which was calculated again with the walls' scattering added to the modes' widths. The values by axis within one grain include tunnelling.", "Tunnelling isn't calculated again for the mean values without four-phonon scattering and with one isotope of each element, but is held at 0.44 W/(m K).", "By the fitted force constants, the lowest optical mode at Γ is 121 cm⁻¹, moving the atoms mostly perpendicular to c, with 50% of its kinetic energy on Te, 30% on O and 20% on Cr; and the lowest mode of the waves that double the cell, at A, is 77 cm⁻¹, moving the atoms mostly perpendicular to c, with 42% of its kinetic energy on Te, 29% on O, 17% on Cr and 12% on Sc. A mode can be low because its atoms are heavy, so these shares needn't show which atom is held most loosely.", "A separate calculation of its harmonic spectrum, by frozen waves, found no imaginary mode at its own wavevectors."]}, "run_times": {"this_property": ["Drawing of randomly displaced supercells: 3 s on 4 vCPUs (Intel Xeon).", "r²SCAN+U single point, 44 runs (spin-polarised): from 25 s (108 atoms, 3 k-points) to 1.7 min (180 atoms, 4 k-points) on 16 vCPUs (AMD EPYC), summing to 37 min.", "PBEsol+U single point (36 atoms, 24 k-points, spin-polarised): 29 s on 4 vCPUs (AMD EPYC).", "PBEsol+U single point (36 atoms, 90 k-points, spin-polarised): 25 s on 16 vCPUs (AMD EPYC).", "PBEsol+U relaxation (36 atoms, 24 k-points, spin-polarised, 5 steps): 22 s on 16 vCPUs (AMD EPYC).", "PBEsol+U single point with band energies, 3 runs (36 atoms, 90 k-points, spin-polarised): from 25 s (bands at 20 k-points) to 45 s (bands at 47 k-points) on 16 vCPUs (AMD EPYC), summing to 97 s.", "PBEsol+U DFPT permittivity and Born charges with their ground state (36 atoms, 45 k-points, further k-points of its own for the field's response, spin-polarised): 2.3 min on 16 vCPUs (AMD EPYC).", "phono3py and FourPhonon, phonon Boltzmann transport with three-phonon scattering and randomly sampled four-phonon processes, after a fit of force constants to given forces (18 atoms, 405 three-phonon q-points): 4.4 min on 16 vCPUs (AMD EPYC).", "Together these used 12 vCPU-hours."]}}